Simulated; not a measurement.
{"formula": "BaGeO3", "space_group": "P2_12_12_1", "property": "point defect", "of": {"defect": "interstitial H"}, "method": {"name": "r²SCAN supercell at one k-point, searched from several starting structures in PBEsol, corrected for its size, and set against HSE06's band edges", "program": "VASP 6.6.1, with our DFT code for the band edges and the permittivity, and pydefect 0.10.1 for the correction", "known_error": "This sort of defect wasn't checked systematically, but donors' levels deeper than 0.1 eV were 0.4 eV from measured ones on average, and anion vacancies' 0.6 eV; formation energies were 0.5 eV off for Schottky and Frenkel pairs, nearly all in halides, and a like calculation of neutral oxygen vacancies was 0.8 eV off."}, "notes": ["Charges from +1 to −1 were calculated, in a supercell of 80 atoms whose images lie 10.9 Å apart. There, at one mean-value k-point, away from Γ, VASP relaxed eleven defect structures with PBEsol, and then, with r²SCAN, the best at each charge that the defect held. A relaxation stops, often at its first step in the second functional, once it is predicted to gain under 4 meV more in the first or 8 meV in the second, and that gain is counted. One that runs out of steps may have up to 50 meV left. The size correction (after Kumagai and Oba) uses a static permittivity of 10.2 to 11.7 by axis.", "Only its likeliest places were calculated, so a lower one may have been missed. Only the nearest neighbours are listed, so longer bonds may be left out.", "The remaining notes are on the crystal's structure and ground state.", "A real form can lie above another if it is made at high pressure or temperature. DFT can also misrank two forms, as r²SCAN puts rutile above anatase, and hcp Co above bcc.", "The gap in r²SCAN is typically 20 to 30% too narrow, by our tests."], "caution": "Some of these results are doubtful; see the notes after them.", "values": {"stable_charges": null, "transition_levels": null, "formation_energy_with_fermi_level_at_valence_band_top_eV": null, "formation_energy_with_fermi_level_in_mid_gap_eV": null}, "structure": {"cell": {"a": 4.625, "b": 5.735, "c": 12.875}, "sites": [["Ba", "4a", 0.2237, 0.1828, 0.3606], ["Ge", "4a", 0.1742, 0.8074, 0.5762], ["O", "4a", 0.2099, 0.2865, 0.9492], ["O", "4a", 0.2368, 0.1026, 0.5884], ["O", "4a", 0.2443, 0.6156, 0.6757]], "relaxed_in": "r²SCAN", "starting_structure": "a calculated one from the Materials Project"}, "ground_state": {"method": "r²SCAN", "program": "our DFT code", "energy_above_hull_meV_per_atom": 15, "magnetic_order": "none"}, "notes_on_the_results": {"notes": ["The band edges are HSE06's, by our DFT code, 5.5 eV apart. Aligned by the mean electrostatic potential, HSE06's valence-band top lies 0.80 eV below r²SCAN's, and its conduction-band bottom 0.34 eV above r²SCAN's, whose gap is 4.35 eV with the supercell's settings. Unless it is said below, a deep level stays put while those edges move, so its depth changes by that edge's shift.", "The defect's levels aren't settled, since at a charge of −1 the whole cell rearranged. Started from the same rearrangement, the perfect supercell gains nothing that matters in PBEsol, so the rearrangement is the defect's own, and reaches too far for this cell.", "The study goes on without counting those runs of the defect, so none of the numbers below is settled. As the Fermi level rises through the gap, the defect's charge goes from +1 to −1. (+1/−1) lies 4.12 eV above the valence-band top and 1.37 eV below the conduction-band bottom. It takes more than one electron at once (negative U), and there the charge 0 lies 0.56 eV higher. A missing state could only deepen the donor level.", "At a charge of +1, it has 1 O at 1.03 Å. At a charge of −1, it has 1 Ge at 1.63 Å.", "Formation energy, not settled: 0.35 eV with the Fermi level in mid-gap (−2.39 eV at the valence-band top and 0.36 eV at the conduction-band bottom), under the conditions of growth that favour the defect most, with a chemical potential, counted from the element at 0 K, of −0.71 eV for H, in equilibrium with H₂ gas at 1000 K and 1 bar. Steam and other gaseous compounds are counted only as solids at 0 K, so in a crystal that hydrogen reduces easily the true energy is higher. Where the energy is below zero, the defect would form until it had moved the Fermi level. From H₂ gas at 1000 K and 1 bar, whatever else that would form, H⁺ costs −2.39 eV with the Fermi level at the valence-band top.", "At a charge of +1 and −1 at least one starting structure didn't settle, or rearranged the whole cell, and is left out.", "These further numbers aren't settled. Another state at a charge of −1 isn't counted, since the whole cell rearranged. If it is counted, then by r²SCAN's own states, at +1, 0 and −1, (+1/−1) lies 1.51 eV below the conduction-band bottom.", "The remaining notes are on the crystal's structure and ground state.", "The crystal lies 15 meV per atom above another structure of this formula, one from OQMD in space group C2/c."]}, "run_times": {"this_property": ["Our DFT code, r²SCAN single point (20 atoms, 24 k-points): 19 s on 4 vCPUs (Intel Xeon 6975P-C).", "Our DFT code, HSE06 single point with band energies (20 atoms, 18 k-points, bands at 2 k-points): 2.7 min on 16 vCPUs (Intel Xeon).", "Our DFT code, r²SCAN single point with band energies (20 atoms, 64 k-points, bands at 4 k-points): 25 s on 4 vCPUs (Intel Xeon 6975P-C).", "Our DFT code, r²SCAN DFPT Γ-point phonons, permittivity and Born charges with their ground state (20 atoms, 24 k-points, further k-points of its own for the field's response): 7.3 min on 4 vCPUs (Intel Xeon Platinum 8259CL).", "pydefect, finite-size charge corrections, 12 runs: 2 to 3 s each on 4 vCPUs (AMD EPYC), summing to 28 s.", "Its runs, timed or not, include those on the perfect crystal, and any on an element, but not those behind its hull of competing phases."]}}